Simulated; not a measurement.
{"formula": "Sr2VO4Cl", "space_group": "Pbcm", "property": "surface energy and band edges", "of": {"face": "(1 0 0)", "termination": "Cl, with Sr at 0.89 Å beneath it as cut"}, "method": {"name": "r²SCAN on a slab, with HSE06 for the band edges that are marked so", "program": "dft", "known_error": "In our tests on ten faces, ionisation energies were on average 0.4 eV off in HSE06 and 0.8 in r²SCAN, and up to 1.1 and 1.7 too low (MgO), and seven faces' affinities 0.3 and 0.4 eV off on average, and up to 0.9 and 1.2; the surface energy is untested."}, "notes": ["The band edges are the crystal's own, and leave out the face's states in the gap.", "The cut isn't flat, but goes round some atoms.", "The cut breaks 9.3 Sr–O (2.62 Å) and 4.6 Sr–Cl (3.11 Å) bonds per nm², for the two new faces together.", "The slab is bare and stoichiometric. A learned potential (PET-OMat) chose its cut and starting positions, from which r²SCAN relaxed it, with its middle held. A reconstruction may have been missed.", "The remaining notes are on the crystal's structure and ground state.", "In our tests on thirteen oxides of pentavalent V, the gap in r²SCAN was from 13% narrower than the measured one to 30% wider, and more often wider."], "structure": {"cell": {"a": 6.554, "b": 7.505, "c": 11.493}, "sites": [["Sr", "4c", 0.1242, 0.25, 0], ["Sr", "4d", 0.364, 0.5335, 0.25], ["V", "4c", 0.6272, 0.25, 0], ["O", "8e", 0.2168, 0.5738, 0.0293], ["O", "8e", 0.4716, 0.2259, 0.619], ["Cl", "4d", 0.0121, 0.8118, 0.25]], "relaxed_in": "r²SCAN", "starting_structure": "a calculated one from the Materials Project", "slab": {"atoms": 96, "thickness_A": 19.7, "surface_cell": {"a": 7.51, "b": 11.49, "gamma": 90.0}}}, "values": {"surface_energy_J_per_m2": 0.41, "ionisation_energy_eV": 7.01, "electron_affinity_eV": 2.83, "ionisation_energy_hse06_eV": 7.66, "electron_affinity_hse06_eV": 2.35, "gap_at_face_eV": 4.02, "filled_surface_states_above_valence_top_eV": 0.16, "tensile_surface_stress_averaged_over_directions_N_per_m": 0.7, "outer_atoms_move_out_from_slab_middle_A": {"Cl": -0.21}}, "ground_state": {"method": "r²SCAN", "program": "dft", "energy_above_hull_meV_per_atom": 0, "magnetic_order": "none"}, "run_times": {"this_property": ["The learned potential PET-OMat, first guess at the structure, which DFT may not use (32 atoms): 13 s on 4 vCPUs (AMD EPYC).", "The learned potential PET-OMat, screening and relaxations of candidate slabs, 3 runs (at most 128 atoms): from 3.9 min (1 face) to 16 min (12 faces) on 16 vCPUs (AMD EPYC), summing to 25 min.", "r²SCAN relaxation in a fixed cell, 6 runs (6 k-points, cell with vacuum): from 17 s (64 atoms, 6 steps) to 49 s (96 atoms, 6 steps) on 16 vCPUs (AMD EPYC), summing to 3.4 min.", "r²SCAN single point, 9 runs (cell with vacuum): from 11 s (64 atoms, 2 k-points) to 63 s (96 atoms, 8 k-points) on 16 vCPUs (AMD EPYC), summing to 4.2 min.", "r²SCAN single point, 3 runs (32 atoms): from 45 s (24 k-points) to 57 s (32 k-points) on 4 vCPUs (Intel Xeon), summing to 2.6 min.", "r²SCAN single point with band energies, 3 runs (96 atoms, cell with vacuum): from 49 s (6 k-points, bands at 14 k-points) to 2.0 min (8 k-points, bands at 17 k-points) on 16 vCPUs (AMD EPYC), summing to 3.9 min.", "r²SCAN single point with band energies, 2 runs (32 atoms, bands at 1 k-point): 11 s (12 k-points) and 35 s (18 k-points) on 4 vCPUs.", "HSE06 single point with band energies (32 atoms, 12 k-points, bands at 2 k-points): 23 s on 16 vCPUs (AMD EPYC).", "HSE06 single point, 3 runs (64 atoms, cell with vacuum): from 52 s (2 k-points) to 1.8 min (4 k-points) on 16 vCPUs (AMD EPYC), summing to 4.2 min.", "Together these used 11 vCPU-hours.", "These runs were for 3 cuts of its faces together."]}}